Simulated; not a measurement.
{"material": "amorphous SiO₂/largely crystalline HfO₂ with an oxide layer of 75% Mg and 25% Ga", "family": "dipole layers between amorphous silica and largely crystalline hafnia", "design": {"dopant": "Ga", "codopant": "Mg", "share": 75}, "added_cations_1e14_per_cm2": {"Ga": 1.81, "Mg": 5.44}, "method": "Learned potentials made this structure. NEP89 quenched the two films, and PET-MAD relaxed them, and then, with every mass set to 25 u, melted the middle of the stack at 5000 K, held it at 3200 K for 4.5 ps, cooled it to 1400 K in 9 ps and then to 100 K, and relaxed it. r²SCAN at 500 eV (PAW, Γ point, dipole correction) then relaxed it for up to 12 steps, towards 0.12 eV/Å. Atoms tagged 0 stayed where the potentials put them, and those tagged 2 moved as one body. The undoped stacks' and crystalline oxides' values were calculated beforehand in the DFT code, with the same PAW files. A threshold shift is the vacuum step of a blank, which is the same stack with a layer of HfO₂, less this stack's.", "check_against_measurements": "This method missed its check: for six elements, differences between mean shifts were 0.32 V off, where 0.25 was allowed and predicting no change gives 0.44. That supports a large change's direction, and not its size. The other quantities are unchecked. No measured shift was compared for Ga.", "limits": "There is no silicon channel, gate metal or fixed charge, and the layer was put at the interface by hand. The potentials have no explicit long-range electrostatics. PET-MAD's energies favour large dipoles more than r²SCAN's do, so it probably exaggerates differences between layers. The slab's free faces can set its gap. The melt's height is fixed by an assumed volume for each oxide, which the added thickness mostly repeats.", "note": "This is one small glass. Its step scatters from glass to glass by 0.6 to 1.2 V, depending on the layer, so only the mean of many is a prediction. A state's shares are as the DFT code divides it among the atoms, and another division would give other shares.", "zero_of_the_shifts": "The blank only adds HfO₂ to HfO₂, which should shift nothing, yet its vacuum step lies 0.26 ± 0.05 V from that of the stack with no layer, for an unknown cause. So the zero of these shifts is unsure by about that much, and those from the blank were mostly more negative than the measured ones. This layer's mean shift is negative from the blank and positive from the stack with no layer, so the calculation doesn't show which way it moves a threshold.", "threshold_shift_of_all_cells_V": {"mean": -0.257, "standard_error": 0.077, "cells": 128, "mean_from_the_stack_with_no_layer": 0.007}, "r2SCAN": {"vacuum_step_hafnia_less_silica_eV": -2.361, "slab_gap_eV": 3.564, "highest_filled_state_shares": {"O": 0.94, "Si": 0.02, "Hf": 0.0, "Mg": 0.01, "Ga": 0.01}, "lowest_empty_state_shares": {"O": 0.4, "Si": 0.0, "Hf": 0.6, "Mg": 0.0, "Ga": 0.0}, "threshold_shift_V": 0.995, "largest_force_left_eV_per_angstrom": 0.047, "dopants": {"Ga": {"effective_coordination_number": 4.36, "oxygen_bond_angstrom": 1.896, "share_of_its_oxygens_on_Si": 0.0, "share_of_its_oxygens_on_Hf": 0.89}, "Mg": {"effective_coordination_number": 4.09, "oxygen_bond_angstrom": 2.008, "share_of_its_oxygens_on_Si": 0.77, "share_of_its_oxygens_on_Hf": 0.23}}, "Si_O_Si_bridges": 41, "oxygens_on_one_Si": 15, "O_O_bonds": 0}, "structure_from_the_learned_potentials": {"cell_angstrom": [10.5, 10.5, 28.0], "elements": "O O O O O Si Si O Si Si Si Si O O O O O O Si O O O Si O Si Si O Si Si O O O O O O Si O O O O Si O O O O Si Si Si O O O Si Si Si O O O O O O O Si O O O Si O O Si Si O O Hf O O O Hf Hf O O O O Hf O O Hf O O Hf O Hf O O O Hf O O O O O Hf Hf O O O O O O O Hf O O O O O O O Hf Hf Hf Hf O O O O O Hf O O Hf Hf O O Hf Hf O O Hf Hf O Hf Hf O O Mg Ga O Mg O O O O Mg O O O O Ga Mg Mg Mg", "tags": "00011101110100101100001110110011101000110001010010101100001001111000111112211211212111211122221112222112222221121112112221112222221211211211122111111111111111111", "positions_angstrom": [[0.65, 7.372, 8.503], [7.923, 1.244, 8.732], [8.606, 9.774, 5.719], [6.211, 2.903, 14.751], [1.306, 1.31, 11.365], [8.196, 6.051, 9.65], [7.054, 9.508, 6.162], [6.942, 5.769, 10.742], [8.539, 3.118, 9.203], [6.13, 4.292, 10.769], [3.577, 5.791, 7.094], [3.129, 3.772, 14.262], [9.646, 9.429, 8.027], [1.666, 3.479, 5.167], [9.044, 7.376, 9.985], [0.365, 2.667, 7.265], [3.554, 7.642, 15.37], [0.156, 6.114, 12.504], [6.63, 6.561, 6.897], [2.725, 1.775, 6.789], [2.504, 6.864, 6.495], [7.392, 6.573, 8.342], [5.654, 2.809, 13.277], [2.631, 6.741, 13.095], [8.387, 9.528, 12.703], [6.426, 0.661, 8.469], [5.708, 0.441, 9.904], [1.631, 5.579, 12.49], [10.016, 9.482, 6.459], [9.395, 3.806, 5.394], [2.266, 5.211, 11.043], [9.078, 4.698, 9.658], [5.453, 9.644, 12.286], [0.58, 0.2, 6.276], [6.134, 1.677, 12.244], [1.262, 1.297, 7.278], [8.175, 3.65, 7.707], [7.003, 2.709, 5.468], [9.969, 2.232, 9.719], [4.631, 4.268, 10.127], [0.353, 3.848, 6.118], [1.536, 0.612, 8.707], [5.041, 6.431, 7.186], [2.794, 3.114, 15.693], [3.737, 4.37, 6.348], [0.98, 0.496, 15.682], [5.783, 1.675, 5.777], [3.136, 2.977, 5.783], [8.031, 7.942, 12.799], [4.432, 2.27, 5.05], [5.278, 7.116, 13.466], [7.929, 3.869, 6.121], [3.007, 4.479, 9.832], [1.179, 1.846, 9.91], [6.676, 9.743, 7.735], [6.801, 7.912, 5.992], [5.627, 1.62, 7.412], [6.175, 0.134, 5.336], [4.01, 2.81, 13.314], [0.434, 5.36, 6.735], [0.163, 8.031, 6.042], [10.148, 8.365, 9.288], [10.49, 9.42, 10.417], [7.118, 3.204, 10.104], [1.848, 0.1, 14.446], [0.928, 6.899, 6.948], [2.892, 5.455, 8.526], [7.207, 5.324, 6.01], [6.168, 0.263, 11.463], [3.888, 6.7, 14.1], [2.194, 3.085, 9.554], [4.077, 5.112, 14.644], [8.538, 9.625, 15.696], [1.548, 0.132, 20.937], [10.292, 8.237, 22.947], [8.171, 3.328, 17.285], [6.722, 7.728, 17.689], [3.295, 1.548, 21.42], [6.863, 9.227, 19.156], [10.232, 1.257, 19.197], [6.796, 0.179, 22.892], [1.755, 1.159, 17.052], [10.293, 6.797, 21.424], [10.284, 1.556, 15.379], [8.131, 6.102, 17.296], [8.416, 4.901, 18.86], [5.043, 7.912, 21.133], [4.8, 8.74, 17.9], [1.374, 0.088, 18.837], [5.145, 1.047, 17.208], [5.044, 9.385, 22.522], [8.555, 5.383, 20.938], [3.294, 0.179, 22.893], [8.541, 7.909, 21.136], [3.569, 2.366, 17.346], [3.313, 1.024, 19.181], [10.084, 4.61, 15.616], [6.79, 8.238, 22.95], [5.044, 2.663, 21.13], [6.796, 5.428, 22.892], [5.044, 4.134, 22.521], [1.515, 5.221, 18.857], [8.638, 8.624, 17.592], [10.297, 5.428, 22.897], [3.294, 5.43, 22.895], [3.295, 8.239, 22.948], [8.555, 0.132, 20.938], [1.546, 5.382, 20.938], [10.296, 0.177, 22.895], [0.128, 7.922, 17.57], [5.326, 3.537, 17.272], [8.545, 2.66, 21.135], [3.34, 6.429, 19.238], [6.808, 8.564, 15.815], [0.102, 9.788, 16.419], [1.544, 7.91, 21.137], [6.74, 6.469, 19.346], [3.4, 7.439, 17.312], [3.293, 6.799, 21.422], [6.792, 6.799, 21.424], [1.545, 9.384, 22.523], [3.135, 3.886, 18.626], [10.336, 6.53, 19.216], [9.7, 7.591, 15.44], [5.049, 0.136, 20.937], [10.296, 2.987, 22.944], [8.545, 9.383, 22.522], [6.793, 2.989, 22.946], [1.547, 2.66, 21.133], [1.547, 4.133, 22.522], [8.598, 10.32, 18.863], [3.297, 2.988, 22.947], [5.2, 6.21, 17.207], [5.114, 4.973, 18.846], [6.794, 1.55, 21.422], [10.454, 3.997, 18.458], [8.041, 0.616, 17.008], [8.548, 4.134, 22.522], [5.225, 10.421, 18.883], [6.836, 1.27, 19.231], [10.008, 3.058, 16.654], [10.296, 1.547, 21.421], [5.046, 5.384, 20.936], [6.77, 3.967, 19.333], [5.988, 8.867, 13.961], [6.744, 2.144, 17.445], [9.953, 9.571, 13.158], [9.22, 0.312, 9.839], [10.376, 9.242, 19.157], [1.833, 4.28, 13.477], [7.366, 5.593, 14.604], [7.873, 10.364, 11.366], [1.116, 10.498, 12.661], [6.04, 4.201, 12.4], [7.626, 10.213, 13.986], [1.552, 6.386, 17.221], [2.025, 8.853, 17.912], [8.825, 5.925, 15.546], [6.908, 6.243, 12.834], [9.987, 7.582, 13.416], [5.931, 4.669, 15.595]]}, "structure_after_r2SCAN": {"cell_angstrom": [10.5, 10.5, 28.0], "elements": "O O O O O Si Si O Si Si Si Si O O O O O O Si O O O Si O Si Si O Si Si O O O O O O Si O O O O Si O O O O Si Si Si O O O Si Si Si O O O O O O O Si O O O Si O O Si Si O O Hf O O O Hf Hf O O O O Hf O O Hf O O Hf O Hf O O O Hf O O O O O Hf Hf O O O O O O O Hf O O O O O O O Hf Hf Hf Hf O O O O O Hf O O Hf Hf O O Hf Hf O O Hf Hf O Hf Hf O O Mg Ga O Mg O O O O Mg O O O O Ga Mg Mg Mg", "tags": "00011101110100101100001110110011101000110001010010101100001001111000111112211211212111211122221112222112222221121112112221112222221211211211122111111111111111111", "positions_angstrom": [[0.65, 7.372, 8.503], [7.923, 1.244, 8.732], [8.606, 9.774, 5.719], [6.145, 2.772, 14.675], [1.264, 1.264, 11.354], [8.179, 6.028, 9.644], [7.054, 9.508, 6.162], [6.892, 5.704, 10.697], [8.537, 3.095, 9.192], [6.097, 4.221, 10.709], [3.577, 5.791, 7.094], [2.994, 3.629, 14.135], [9.646, 9.429, 8.027], [1.666, 3.479, 5.167], [9.033, 7.362, 9.984], [0.365, 2.667, 7.265], [3.506, 7.546, 15.256], [-0.014, 5.909, 12.319], [6.63, 6.561, 6.897], [2.725, 1.775, 6.789], [2.504, 6.864, 6.495], [7.392, 6.573, 8.342], [5.581, 2.702, 13.198], [2.338, 6.639, 13.135], [8.194, 9.372, 12.609], [6.426, 0.661, 8.469], [5.628, 0.433, 9.85], [1.48, 5.435, 12.398], [10.016, 9.482, 6.459], [9.395, 3.806, 5.394], [2.301, 5.19, 11.025], [9.06, 4.678, 9.667], [5.331, 9.543, 12.166], [0.58, 0.2, 6.276], [6.089, 1.573, 12.19], [1.262, 1.297, 7.278], [8.175, 3.65, 7.707], [7.003, 2.709, 5.468], [9.96, 2.213, 9.71], [4.614, 4.201, 10.058], [0.353, 3.848, 6.118], [1.536, 0.612, 8.707], [5.041, 6.431, 7.186], [2.642, 2.96, 15.563], [3.737, 4.37, 6.348], [0.928, 0.22, 15.455], [5.783, 1.675, 5.777], [3.136, 2.977, 5.783], [7.883, 7.782, 12.677], [4.432, 2.27, 5.05], [5.048, 7.005, 13.252], [7.929, 3.869, 6.121], [2.998, 4.447, 9.794], [1.164, 1.829, 9.906], [6.676, 9.743, 7.735], [6.801, 7.912, 5.992], [5.627, 1.62, 7.412], [6.175, 0.134, 5.336], [3.939, 2.681, 13.237], [0.434, 5.36, 6.735], [0.163, 8.031, 6.042], [10.137, 8.347, 9.282], [10.493, 9.384, 10.448], [7.113, 3.149, 10.088], [1.728, -0.242, 14.194], [0.928, 6.899, 6.948], [2.892, 5.455, 8.526], [7.207, 5.324, 6.01], [6.071, 0.175, 11.388], [3.707, 6.578, 13.978], [2.173, 3.065, 9.544], [3.909, 4.991, 14.517], [8.457, 9.377, 15.486], [1.454, -0.141, 20.739], [10.199, 7.964, 22.75], [8.037, 3.123, 17.078], [6.63, 7.508, 17.512], [3.202, 1.275, 21.223], [6.776, 9.01, 18.952], [10.154, 1.019, 18.998], [6.703, -0.095, 22.694], [1.781, 0.807, 16.81], [10.2, 6.524, 21.226], [10.288, 1.348, 15.18], [8.076, 5.898, 17.124], [8.313, 4.653, 18.657], [4.95, 7.638, 20.936], [4.69, 8.487, 17.786], [1.279, -0.165, 18.625], [5.035, 0.796, 16.982], [4.951, 9.112, 22.324], [8.462, 5.11, 20.74], [3.201, -0.094, 22.696], [8.448, 7.636, 20.938], [3.452, 2.122, 17.162], [3.223, 0.784, 18.998], [9.9, 4.389, 15.315], [6.697, 7.964, 22.752], [4.951, 2.39, 20.932], [6.702, 5.154, 22.695], [4.951, 3.861, 22.323], [1.416, 4.964, 18.648], [8.54, 8.415, 17.394], [10.204, 5.155, 22.7], [3.201, 5.156, 22.697], [3.202, 7.966, 22.75], [8.462, -0.142, 20.74], [1.453, 5.108, 20.74], [10.203, -0.096, 22.697], [0.015, 7.671, 17.388], [5.206, 3.287, 17.122], [8.452, 2.387, 20.937], [3.24, 6.164, 19.057], [6.688, 8.359, 15.66], [0.014, 9.566, 16.249], [1.45, 7.637, 20.939], [6.65, 6.22, 19.155], [3.298, 7.205, 17.168], [3.2, 6.526, 21.225], [6.699, 6.525, 21.226], [1.452, 9.111, 22.325], [3.02, 3.628, 18.458], [10.247, 6.273, 19.034], [9.587, 7.377, 15.256], [4.956, -0.138, 20.739], [10.203, 2.714, 22.747], [8.452, 9.11, 22.325], [6.7, 2.716, 22.749], [1.454, 2.387, 20.936], [1.454, 3.86, 22.324], [8.506, 10.105, 18.651], [3.204, 2.715, 22.749], [5.104, 5.963, 17.032], [5.013, 4.714, 18.668], [6.7, 1.277, 21.224], [10.364, 3.765, 18.165], [7.972, 0.419, 16.788], [8.455, 3.86, 22.324], [5.132, 10.2, 18.679], [6.741, 1.038, 19.02], [9.855, 2.859, 16.379], [10.203, 1.274, 21.223], [4.952, 5.111, 20.738], [6.676, 3.732, 19.16], [5.736, 8.756, 13.877], [6.636, 1.897, 17.168], [9.746, 9.418, 13.137], [9.204, 0.294, 9.82], [10.266, 9.005, 18.965], [1.699, 4.104, 13.332], [7.145, 5.508, 14.504], [7.768, 10.241, 11.275], [0.933, 10.242, 12.388], [5.955, 4.103, 12.337], [7.417, 10.052, 13.882], [1.458, 6.134, 17.021], [1.911, 8.577, 17.771], [8.678, 5.729, 15.342], [6.711, 6.146, 12.735], [9.856, 7.406, 13.226], [5.766, 4.538, 15.499]]}, "run_times": ["melt and quench of 2 cells with the learned potential PET-MAD, 64 runs (161 atoms): 2,047 to 5,762 s each on 4 vCPUs (AMD EPYC, Intel Xeon).", "r²SCAN relaxation, 128 runs (161 atoms): 95 to 1,109 s each on 16 vCPUs (AMD EPYC, Intel Xeon).", "HSE06 single point, 4 runs (161 atoms): 437 to 727 s each on 16 vCPUs (AMD EPYC, Intel Xeon)."]}